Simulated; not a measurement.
{"formula": "Al2S3", "space_group": "I4_1/amd", "property": "infrared spectrum", "method": {"name": "r²SCAN, from the harmonic vibrations at Γ and the Born charges", "program": "dft", "known_error": "In our tests of r²SCAN on 200 measured infrared and Raman lines of 41 crystals, half of the frequencies were within 1.6% and nine in ten within 7%, soft ones worst, but no intensity was compared with a measurement."}, "notes": ["By symmetry, the optical modes are 9A1g + 9B1g + 4B2g + 14Eg, seen in Raman spectra alone; 10A2u + 16Eu, seen in infrared spectra alone; and 5A1u + 4A2g + 5B1u + 11B2u, seen in neither.", "Only a few kinds of bond are examined in naming a mode's motion, so it may also stretch others.", "The lines are at their harmonic, transverse frequencies. Stability away from Γ wasn't calculated. Intensities are areas, averaged over directions and for a mole of the formula as it's written. A relative one has the largest as 100, and is null where symmetry forbids the line. Brackets give the direction of the field that is absorbed. Only the main shares of the kinetic energy are given.", "The remaining notes are on the crystal's structure and ground state.", "The gap in r²SCAN is typically 20 to 30% too narrow, by our tests."], "values": {"infrared_active_lines": 26, "strongest_line_cm-1": 345, "its_intensity_km_per_mol": 753, "total_intensity_km_per_mol": 3186, "highest_polar_longitudinal_frequency_cm-1": 508, "lines": [{"frequency_cm-1": 83, "symmetry": "Eu (⊥ c)", "relative_intensity": 0, "raman_active": false, "kinetic_energy": "S 60%, Al 40%"}, {"frequency_cm-1": 107, "symmetry": "Eg", "relative_intensity": null, "raman_active": true, "kinetic_energy": "S 60%, Al 40%"}, {"frequency_cm-1": 122, "symmetry": "B2u", "relative_intensity": null, "raman_active": false, "kinetic_energy": "S 63%, Al 37%"}, {"frequency_cm-1": 122, "symmetry": "A1u", "relative_intensity": null, "raman_active": false, "kinetic_energy": "Al 53%, S 47%"}, {"frequency_cm-1": 124, "symmetry": "B1u", "relative_intensity": null, "raman_active": false, "kinetic_energy": "Al 56%, S 44%"}, {"frequency_cm-1": 127, "symmetry": "Eg", "relative_intensity": null, "raman_active": true, "kinetic_energy": "S 52%, Al 48%"}, {"frequency_cm-1": 132, "symmetry": "Eu (⊥ c)", "relative_intensity": 0, "raman_active": false, "kinetic_energy": "Al 55%, S 45%"}, {"frequency_cm-1": 140, "symmetry": "Eu (⊥ c)", "relative_intensity": 0, "raman_active": false, "kinetic_energy": "Al 60%, S 40%"}, {"frequency_cm-1": 147, "symmetry": "B2g", "relative_intensity": null, "raman_active": true, "kinetic_energy": "S 55%, Al 45%"}, {"frequency_cm-1": 155, "symmetry": "A2g", "relative_intensity": null, "raman_active": false, "kinetic_energy": "S 51%, Al 49%"}, {"frequency_cm-1": 161, "symmetry": "B1g", "relative_intensity": null, "raman_active": true, "kinetic_energy": "S 65%, Al 35%"}, {"frequency_cm-1": 169, "symmetry": "A1g", "relative_intensity": null, "raman_active": true, "kinetic_energy": "Al 59%, S 41%"}, {"frequency_cm-1": 170, "symmetry": "Eu (⊥ c)", "relative_intensity": 0, "raman_active": false, "kinetic_energy": "S 56%, Al 44%"}, {"frequency_cm-1": 181, "symmetry": "A1u", "relative_intensity": null, "raman_active": false, "kinetic_energy": "Al 75%, S 25%"}, {"frequency_cm-1": 181, "symmetry": "Eg", "relative_intensity": null, "raman_active": true, "kinetic_energy": "S 60%, Al 40%"}, {"frequency_cm-1": 181, "symmetry": "A2u (∥ c)", "relative_intensity": 0, "raman_active": false, "kinetic_energy": "Al 54%, S 46%"}, {"frequency_cm-1": 182, "symmetry": "B1u", "relative_intensity": null, "raman_active": false, "kinetic_energy": "Al 73%, S 27%"}, {"frequency_cm-1": 183, "symmetry": "Eu (⊥ c)", "relative_intensity": 0, "raman_active": false, "kinetic_energy": "S 52%, Al 48%"}, {"frequency_cm-1": 183, "symmetry": "Eg", "relative_intensity": null, "raman_active": true, "kinetic_energy": "S 64%, Al 36%"}, {"frequency_cm-1": 190, "symmetry": "B2u", "relative_intensity": null, "raman_active": false, "kinetic_energy": "Al 72%, S 28%"}, {"frequency_cm-1": 195, "symmetry": "B2g", "relative_intensity": null, "raman_active": true, "kinetic_energy": "S 100%"}, {"frequency_cm-1": 195, "symmetry": "Eu (⊥ c)", "relative_intensity": 3, "raman_active": false, "kinetic_energy": "S 84%, Al 16%"}, {"frequency_cm-1": 195, "symmetry": "A2g", "relative_intensity": null, "raman_active": false, "kinetic_energy": "S 98%"}, {"frequency_cm-1": 197, "symmetry": "A2u (∥ c)", "relative_intensity": 2, "raman_active": false, "kinetic_energy": "S 51%, Al 49%"}, {"frequency_cm-1": 197, "symmetry": "Eg", "relative_intensity": null, "raman_active": true, "kinetic_energy": "S 85%"}, {"frequency_cm-1": 199, "symmetry": "B1g", "relative_intensity": null, "raman_active": true, "kinetic_energy": "S 63%, Al 37%"}, {"frequency_cm-1": 204, "symmetry": "Eg", "relative_intensity": null, "raman_active": true, "kinetic_energy": "S 90%"}, {"frequency_cm-1": 204, "symmetry": "B1u", "relative_intensity": null, "raman_active": false, "kinetic_energy": "S 91%"}, {"frequency_cm-1": 205, "symmetry": "A2g", "relative_intensity": null, "raman_active": false, "kinetic_energy": "S 90%"}, {"frequency_cm-1": 208, "symmetry": "B2u", "relative_intensity": null, "raman_active": false, "kinetic_energy": "Al 64%, S 36%"}, {"frequency_cm-1": 213, "symmetry": "A1g", "relative_intensity": null, "raman_active": true, "kinetic_energy": "S 100%"}, {"frequency_cm-1": 237, "symmetry": "A1u", "relative_intensity": null, "raman_active": false, "kinetic_energy": "S 86%"}, {"frequency_cm-1": 239, "symmetry": "B2g", "relative_intensity": null, "raman_active": true, "kinetic_energy": "S 81%, Al 19%"}, {"frequency_cm-1": 242, "symmetry": "B1g", "relative_intensity": null, "raman_active": true, "kinetic_energy": "S 66%, Al 34%"}, {"frequency_cm-1": 247, "symmetry": "B2u", "relative_intensity": null, "raman_active": false, "kinetic_energy": "S 91%"}, {"frequency_cm-1": 252, "symmetry": "Eu (⊥ c)", "relative_intensity": 6, "raman_active": false, "kinetic_energy": "S 86%"}, {"frequency_cm-1": 254, "symmetry": "A1g", "relative_intensity": null, "raman_active": true, "kinetic_energy": "Al 64%, S 36%"}, {"frequency_cm-1": 255, "symmetry": "Eg", "relative_intensity": null, "raman_active": true, "kinetic_energy": "S 88%"}, {"frequency_cm-1": 266, "symmetry": "B1g", "relative_intensity": null, "raman_active": true, "kinetic_energy": "S 91%"}, {"frequency_cm-1": 268, "symmetry": "Eu (⊥ c)", "relative_intensity": 1, "raman_active": false, "kinetic_energy": "S 76%, Al 24%", "motion": "stretches Al–S"}, {"frequency_cm-1": 272, "symmetry": "A2u (∥ c)", "relative_intensity": 0, "raman_active": false, "kinetic_energy": "S 82%, Al 18%"}, {"frequency_cm-1": 281, "symmetry": "B2u", "relative_intensity": null, "raman_active": false, "kinetic_energy": "S 72%, Al 28%"}, {"frequency_cm-1": 282, "symmetry": "Eu (⊥ c)", "relative_intensity": 20, "raman_active": false, "kinetic_energy": "Al 52%, S 48%", "motion": "stretches Al–S"}, {"frequency_cm-1": 284, "symmetry": "A1u", "relative_intensity": null, "raman_active": false, "kinetic_energy": "S 74%, Al 26%", "motion": "stretches Al–S"}, {"frequency_cm-1": 285, "symmetry": "B1u", "relative_intensity": null, "raman_active": false, "kinetic_energy": "S 74%, Al 26%", "motion": "stretches Al–S"}, {"frequency_cm-1": 290, "symmetry": "Eg", "relative_intensity": null, "raman_active": true, "kinetic_energy": "S 81%, Al 19%"}, {"frequency_cm-1": 293, "symmetry": "A1g", "relative_intensity": null, "raman_active": true, "kinetic_energy": "S 73%, Al 27%"}, {"frequency_cm-1": 295, "symmetry": "Eu (⊥ c)", "relative_intensity": 44, "raman_active": false, "kinetic_energy": "S 55%, Al 45%", "motion": "stretches Al–S"}, {"frequency_cm-1": 296, "symmetry": "A2u (∥ c)", "relative_intensity": 13, "raman_active": false, "kinetic_energy": "S 51%, Al 49%", "motion": "stretches Al–S"}, {"frequency_cm-1": 304, "symmetry": "Eg", "relative_intensity": null, "raman_active": true, "kinetic_energy": "S 61%, Al 39%", "motion": "stretches Al–S"}, {"frequency_cm-1": 309, "symmetry": "A1g", "relative_intensity": null, "raman_active": true, "kinetic_energy": "S 77%, Al 23%"}, {"frequency_cm-1": 313, "symmetry": "A1g", "relative_intensity": null, "raman_active": true, "kinetic_energy": "S 73%, Al 27%"}, {"frequency_cm-1": 315, "symmetry": "A2u (∥ c)", "relative_intensity": 42, "raman_active": false, "kinetic_energy": "S 62%, Al 38%"}, {"frequency_cm-1": 318, "symmetry": "Eg", "relative_intensity": null, "raman_active": true, "kinetic_energy": "S 80%, Al 20%"}, {"frequency_cm-1": 332, "symmetry": "B1g", "relative_intensity": null, "raman_active": true, "kinetic_energy": "S 90%"}, {"frequency_cm-1": 337, "symmetry": "B1g", "relative_intensity": null, "raman_active": true, "kinetic_energy": "S 65%, Al 35%"}, {"frequency_cm-1": 340, "symmetry": "B2u", "relative_intensity": null, "raman_active": false, "kinetic_energy": "S 70%, Al 30%", "motion": "stretches Al–S"}, {"frequency_cm-1": 341, "symmetry": "A2g", "relative_intensity": null, "raman_active": false, "kinetic_energy": "S 60%, Al 40%", "motion": "stretches Al–S"}, {"frequency_cm-1": 345, "symmetry": "Eu (⊥ c)", "relative_intensity": 100, "raman_active": false, "kinetic_energy": "Al 55%, S 45%", "motion": "stretches Al–S"}, {"frequency_cm-1": 346, "symmetry": "B2g", "relative_intensity": null, "raman_active": true, "kinetic_energy": "S 64%, Al 36%", "motion": "stretches Al–S"}, {"frequency_cm-1": 346, "symmetry": "B1u", "relative_intensity": null, "raman_active": false, "kinetic_energy": "S 64%, Al 36%", "motion": "stretches Al–S"}, {"frequency_cm-1": 347, "symmetry": "Eg", "relative_intensity": null, "raman_active": true, "kinetic_energy": "Al 53%, S 47%", "motion": "stretches Al–S"}, {"frequency_cm-1": 348, "symmetry": "A2u (∥ c)", "relative_intensity": 25, "raman_active": false, "kinetic_energy": "S 66%, Al 34%"}, {"frequency_cm-1": 351, "symmetry": "A1u", "relative_intensity": null, "raman_active": false, "kinetic_energy": "S 67%, Al 33%", "motion": "stretches Al–S"}, {"frequency_cm-1": 370, "symmetry": "Eu (⊥ c)", "relative_intensity": 0, "raman_active": false, "kinetic_energy": "Al 57%, S 43%", "motion": "stretches Al–S"}, {"frequency_cm-1": 374, "symmetry": "B2u", "relative_intensity": null, "raman_active": false, "kinetic_energy": "Al 58%, S 42%"}, {"frequency_cm-1": 381, "symmetry": "A2u (∥ c)", "relative_intensity": 13, "raman_active": false, "kinetic_energy": "S 59%, Al 41%", "motion": "stretches Al–S"}, {"frequency_cm-1": 384, "symmetry": "Eu (⊥ c)", "relative_intensity": 48, "raman_active": false, "kinetic_energy": "Al 56%, S 44%", "motion": "stretches Al–S"}, {"frequency_cm-1": 394, "symmetry": "B2u", "relative_intensity": null, "raman_active": false, "kinetic_energy": "S 66%, Al 34%", "motion": "stretches Al–S"}, {"frequency_cm-1": 397, "symmetry": "A2u (∥ c)", "relative_intensity": 4, "raman_active": false, "kinetic_energy": "S 59%, Al 41%", "motion": "stretches Al–S"}, {"frequency_cm-1": 407, "symmetry": "A1g", "relative_intensity": null, "raman_active": true, "kinetic_energy": "S 97%"}, {"frequency_cm-1": 410, "symmetry": "Eg", "relative_intensity": null, "raman_active": true, "kinetic_energy": "Al 51%, S 49%", "motion": "stretches Al–S"}, {"frequency_cm-1": 411, "symmetry": "B1g", "relative_intensity": null, "raman_active": true, "kinetic_energy": "S 51%, Al 49%", "motion": "stretches Al–S"}, {"frequency_cm-1": 414, "symmetry": "A1g", "relative_intensity": null, "raman_active": true, "kinetic_energy": "S 53%, Al 47%", "motion": "stretches Al–S"}, {"frequency_cm-1": 414, "symmetry": "B1g", "relative_intensity": null, "raman_active": true, "kinetic_energy": "S 71%, Al 29%", "motion": "stretches Al–S"}, {"frequency_cm-1": 418, "symmetry": "Eg", "relative_intensity": null, "raman_active": true, "kinetic_energy": "S 52%, Al 48%", "motion": "stretches Al–S"}, {"frequency_cm-1": 419, "symmetry": "Eu (⊥ c)", "relative_intensity": 38, "raman_active": false, "kinetic_energy": "Al 54%, S 46%", "motion": "stretches Al–S"}, {"frequency_cm-1": 421, "symmetry": "B2u", "relative_intensity": null, "raman_active": false, "kinetic_energy": "S 59%, Al 41%", "motion": "stretches Al–S"}, {"frequency_cm-1": 425, "symmetry": "Eu (⊥ c)", "relative_intensity": 22, "raman_active": false, "kinetic_energy": "Al 65%, S 35%", "motion": "stretches Al–S"}, {"frequency_cm-1": 438, "symmetry": "Eg", "relative_intensity": null, "raman_active": true, "kinetic_energy": "Al 71%, S 29%", "motion": "stretches Al–S"}, {"frequency_cm-1": 446, "symmetry": "A2u (∥ c)", "relative_intensity": 38, "raman_active": false, "kinetic_energy": "Al 66%, S 34%", "motion": "stretches Al–S"}, {"frequency_cm-1": 459, "symmetry": "B2u", "relative_intensity": null, "raman_active": false, "kinetic_energy": "Al 72%, S 28%", "motion": "stretches Al–S"}, {"frequency_cm-1": 464, "symmetry": "B1g", "relative_intensity": null, "raman_active": true, "kinetic_energy": "Al 62%, S 38%", "motion": "stretches Al–S"}, {"frequency_cm-1": 470, "symmetry": "Eu (⊥ c)", "relative_intensity": 0, "raman_active": false, "kinetic_energy": "Al 79%, S 21%", "motion": "stretches Al–S"}, {"frequency_cm-1": 470, "symmetry": "A2u (∥ c)", "relative_intensity": 0, "raman_active": false, "kinetic_energy": "Al 74%, S 26%", "motion": "stretches Al–S"}, {"frequency_cm-1": 475, "symmetry": "A1g", "relative_intensity": null, "raman_active": true, "kinetic_energy": "Al 51%, S 49%", "motion": "stretches Al–S"}, {"frequency_cm-1": 502, "symmetry": "B2u", "relative_intensity": null, "raman_active": false, "kinetic_energy": "Al 55%, S 45%", "motion": "stretches Al–S"}]}, "structure": {"origin_choice": 2, "cell": {"a": 7.049, "c": 29.966}, "sites": [["Al", "8c", 0, 0, 0], ["Al", "8e", 0, 0.25, 0.2047], ["Al", "16h", 0, 0.0204, 0.6683], ["S", "16h", 0, 0.0072, 0.7496], ["S", "16h", 0, 0.013, 0.078], ["S", "16h", 0, 0.0192, 0.4131]], "relaxed_in": "r²SCAN", "starting_structure": "a calculated one from the Materials Project"}, "ground_state": {"method": "r²SCAN", "program": "dft", "energy_above_hull_meV_per_atom": 0, "magnetic_order": "none"}, "notes_on_the_results": {"notes": ["The Born charges, as means over directions and each element's atoms, are 3.01 for Al and −2.00 for S. A line's dipole needn't follow from the mean Born charges, since their principal values run from 2.27 to 3.91 for Al and from −2.82 to −1.37 for S."]}, "run_times": {"this_property": ["r²SCAN DFPT Γ-point phonons, permittivity and Born charges with their ground state (40 atoms, 25 k-points, further k-points of its own for the field's response): 2.0 min on 16 vCPUs (AMD EPYC)."]}}